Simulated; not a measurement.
{"series": "Planar faults in zinc-blende InSb", "what_changes": "the fault or slip", "about": "These values are gathered from the members' own records, and the series may have further members that aren't given here. A pair of members is compared in the methods that have both. The methods disagree on it if two put it in opposite orders, each by more than any stated margin, and it's otherwise too close to tell if one is within that margin. Signs are counted likewise. A percentage is null where the mean size is within the margin. Agreement between methods doesn't show that they're right.", "quantities": [{"quantity": "the fault's energy, in mJ/m²", "methods_and_checks": [{"for": ["antiphase boundary on (1 1 0)", "antiphase boundary on (1 1 2)", "shifted antiphase boundary on (1 1 0)"], "about": "r²SCAN relaxed a member in the DFT code, with plane waves and PAW, and any other functional is a single point on that structure, scaled to its own volume but for HSE06 and TASK. Boundaries of this sort haven't been checked against measurements."}, {"for": ["coherent twin boundary on (1 1 1)", "extrinsic stacking fault on (1 1 1)", "inclusion of four hexagonally stacked layers on (1 1 1)", "intrinsic stacking fault on (1 1 1)", "twin lamella three spacings thick on (1 1 1)"], "about": "r²SCAN relaxed a member in the DFT code, with plane waves and PAW, and any other functional is a single point on that structure, scaled to its own volume but for HSE06 and TASK. Against measured intrinsic, I2 and single Shockley faults in 20 semiconductors, the median error was 10% (6 mJ/m²) in r²SCAN, 11% in HSE06, 18% in PBEsol and 29% in LDA. r²SCAN missed by a factor of 1.7 to 4.6 in ZnO, where it was low, and in GaN, InN, BeO, ZnS and ZnSe, where it was high. Other stackings' energies weren't checked."}], "members": [{"member": "antiphase boundary on (1 1 0)", "note": "In HSE06 the DFT code warned of gap_may_close. That is a numerical caution on a cell with little or no gap, and not a finding.", "r2SCAN": 223.0, "HSE06": 227.0, "PBEsol": 188.0, "LDA": 194.0}, {"member": "antiphase boundary on (1 1 2)", "note": "In HSE06 the DFT code warned of gap_may_close. That is a numerical caution on a cell with little or no gap, and not a finding. The two unlike boundaries charge each other, so that in r²SCAN an electron's potential energy changes by about 0.5 eV from one to the other. So the energy depends on their spacing, and no band edges are given, as the cell's aren't a lone boundary's.", "r2SCAN": 325.0, "HSE06": 340.0, "PBEsol": 273.0, "LDA": 282.0}, {"member": "coherent twin boundary on (1 1 1)", "note": "In HSE06 the DFT code warned of gap_may_close. That is a numerical caution on a cell with little or no gap, and not a finding.", "r2SCAN": 16.7, "HSE06": 15.5, "PBEsol": 17.0, "LDA": 18.2}, {"member": "extrinsic stacking fault on (1 1 1)", "note": "In HSE06 the DFT code warned of gap_may_close. That is a numerical caution on a cell with little or no gap, and not a finding.", "r2SCAN": 33.8, "HSE06": 31.6, "PBEsol": 34.8, "LDA": 37.4}, {"member": "inclusion of four hexagonally stacked layers on (1 1 1)", "note": "In HSE06 the DFT code warned of gap_may_close. That is a numerical caution on a cell with little or no gap, and not a finding.", "r2SCAN": 68.4, "HSE06": 64.3, "PBEsol": 70.2, "LDA": 76.2}, {"member": "intrinsic stacking fault on (1 1 1)", "note": "In HSE06 the DFT code warned of gap_may_close. That is a numerical caution on a cell with little or no gap, and not a finding.", "r2SCAN": 33.8, "HSE06": 31.6, "PBEsol": 34.6, "LDA": 37.4}, {"member": "shifted antiphase boundary on (1 1 0)", "note": "In HSE06 the DFT code warned of gap_may_close. That is a numerical caution on a cell with little or no gap, and not a finding.", "r2SCAN": 417.0, "HSE06": 410.0, "PBEsol": 391.0, "LDA": 431.0}, {"member": "twin lamella three spacings thick on (1 1 1)", "note": "In HSE06 the DFT code warned of gap_may_close. That is a numerical caution on a cell with little or no gap, and not a finding.", "r2SCAN": 33.4, "HSE06": 31.2, "PBEsol": 34.1, "LDA": 36.6}], "agreement": {"margin": 2.0, "all methods": {"on_each_member's_sign": {"agree": 8, "disagree": 0}, "on_each_pair's_order": {"agree": 25, "disagree": 0, "too_close_to_tell": 3}}, "HSE06 against r2SCAN": {"on_each_member's_sign": {"agree": 8, "disagree": 0}, "on_each_pair's_order": {"agree": 25, "disagree": 0, "too_close_to_tell": 3}, "mean_difference": 0.0125, "mean_absolute_difference_as_percent_of_the_mean_size": 3.3, "mean_absolute_difference_in_changes_between_members_as_percent_of_their_mean_size": 4.1}, "PBEsol against r2SCAN": {"on_each_member's_sign": {"agree": 8, "disagree": 0}, "on_each_pair's_order": {"agree": 25, "disagree": 0, "too_close_to_tell": 3}, "mean_difference": -13.5, "mean_absolute_difference_as_percent_of_the_mean_size": 10.2, "mean_absolute_difference_in_changes_between_members_as_percent_of_their_mean_size": 13.1}, "LDA against r2SCAN": {"on_each_member's_sign": {"agree": 8, "disagree": 0}, "on_each_pair's_order": {"agree": 25, "disagree": 0, "too_close_to_tell": 3}, "mean_difference": -4.79, "mean_absolute_difference_as_percent_of_the_mean_size": 9.2, "mean_absolute_difference_in_changes_between_members_as_percent_of_their_mean_size": 12.1}}}, {"quantity": "the narrowing of the gap in the repeated cell, in eV", "methods_and_checks": ["Repeating the fault confines an edge that it doesn't bind, which lessens a narrowing or makes it negative. A lone fault has no such part. r²SCAN relaxed a member in the DFT code, with plane waves and PAW, and any other functional is a single point on that structure, scaled to its own volume but for HSE06 and TASK. Against 12 measured falls of an exciton's energy at stacking faults, HSE06's narrowing had a median error of 23% (0.03 eV). It was within 15% for six of seven faults in 4H-SiC and 78% too large for the (4,1) fault, and 31 to 52% too small in GaN, ZnO and GaAs. Other boundaries' levels weren't checked. Cells half as long again moved five narrowings by 0.02 eV (14%) on average, and more than doubled 3C-SiC's, which is polar."], "members": [{"member": "antiphase boundary on (1 1 0)", "note": "In HSE06 the DFT code warned of gap_may_close. That is a numerical caution on a cell with little or no gap, and not a finding.", "HSE06": 0.234, "TASK": 0.283}, {"member": "coherent twin boundary on (1 1 1)", "note": "In HSE06 the DFT code warned of gap_may_close. That is a numerical caution on a cell with little or no gap, and not a finding.", "HSE06": -0.01, "TASK": -0.003}, {"member": "extrinsic stacking fault on (1 1 1)", "note": "In HSE06 the DFT code warned of gap_may_close. That is a numerical caution on a cell with little or no gap, and not a finding.", "HSE06": -0.008, "TASK": -0.002}, {"member": "inclusion of four hexagonally stacked layers on (1 1 1)", "note": "In HSE06 the DFT code warned of gap_may_close. That is a numerical caution on a cell with little or no gap, and not a finding.", "HSE06": 0.003, "TASK": 0.005}, {"member": "intrinsic stacking fault on (1 1 1)", "note": "In HSE06 the DFT code warned of gap_may_close. That is a numerical caution on a cell with little or no gap, and not a finding.", "HSE06": -0.006, "TASK": 0.0}, {"member": "shifted antiphase boundary on (1 1 0)", "note": "In HSE06 the DFT code warned of gap_may_close. That is a numerical caution on a cell with little or no gap, and not a finding.", "HSE06": 0.043, "TASK": 0.053}, {"member": "twin lamella three spacings thick on (1 1 1)", "note": "In HSE06 the DFT code warned of gap_may_close. That is a numerical caution on a cell with little or no gap, and not a finding.", "HSE06": -0.009, "TASK": -0.002}], "agreement": {"margin": 0.01, "TASK against HSE06": {"on_each_member's_sign": {"agree": 2, "disagree": 0, "too_close_to_tell": 5}, "on_each_pair's_order": {"agree": 11, "disagree": 0, "too_close_to_tell": 10}, "mean_difference": 0.0124, "mean_absolute_difference_as_percent_of_the_mean_size": 27.8, "mean_absolute_difference_in_changes_between_members_as_percent_of_their_mean_size": 17.7}}}]}